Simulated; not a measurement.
{"formula": "Tc(SO4)2", "space_group": "C2/c", "property": "relaxed structure and formation energy", "method": {"name": "r²SCAN+rVV10", "program": "dft", "known_error": "On crystals of molecules or chains in our tests, it missed measured formation enthalpies by 0.07 eV per atom and volumes by 3% on average. Its competing phases and elements may have used any of our builds. Put on one zero, their energies agreed within 0.13 meV per atom in nine of ten, but about one magnetic run in fifty ended in another state."}, "notes": ["A learned potential took the relaxation's first steps, and DFT finished it. No distortion of lower symmetry was looked for, except any that an order of spins or orbitals brings, so the crystal may be unstable against one.", "The hull is built from a list of measured and predicted phases of these elements, in the same method. Most of those were relaxed by a learned potential and then loosely by DFT, which in a few left the potential's cell as it was.", "In our tests the cohesive energies of 22 transition metals missed by 0.4 eV per atom on average, and a compound carries its elements' errors in proportion.", "The density takes Tc's mass number as 98.", "A label such as O1 counts that element's sites, in the structure's order.", "The formation energy is relative to hcp Tc, orthorhombic S₈ and O₂ molecules.", "Our list of phases has no other structure of this formula, so none was compared.", "Technetium has no stable isotope, so this crystal is radioactive.", "Without a U, the gap in r²SCAN+rVV10 of a compound with moments on an open d shell can be several times too narrow.", "r²SCAN+rVV10 can choose the wrong magnetic order, or give one to a crystal that really has none."], "values": {"formation_energy_eV_per_atom": -1.352, "energy_above_hull_meV_per_atom": 11, "cohesive_energy_eV_per_atom": 4.59, "band_gap_eV": 2.28, "gap_is_direct": false, "least_direct_gap_eV": 2.31, "density_g_per_cm3": 3.28, "volume_Å3_per_atom": 13.36, "magnetic_order": "antiferromagnetic", "kind_of_order_is_decided_in_this_method": true, "net_moment_μB_per_formula_unit": 0.0, "dimensions_of_bonding": 1, "is_polar": false, "nearest_neighbours_Å": {"S–O": 1.41, "Tc–O": 2.02}, "neighbours": {"Tc": "6 O (4 at 2.02 and 2 at 2.03 Å) [TcO₆ octahedron, angles 70 to 102°]", "S": "4 O (1 at 1.41, 1 at 1.49 and 2 at 1.53 Å)", "O1": "1 S at 1.53 Å and 1 Tc at 2.02 Å (S–O–Tc 96°)", "O2": "1 S at 1.49 Å and 1 Tc at 2.02 Å (S–O–Tc 138°)", "O3": "1 S at 1.53 Å and 1 Tc at 2.03 Å (S–O–Tc 95°)", "O4": "1 S at 1.41 Å"}, "lowest_mixture_of_other_formulas": [{"formula": "TcO(SO4)", "space_group": "C2/c", "share_of_atoms": 0.636, "formation_energy_eV_per_atom": -1.477, "structure_is_by_analogy": true}, {"formula": "SO3", "space_group": "P2_1/c", "share_of_atoms": 0.364, "formation_energy_eV_per_atom": -1.164, "structure_is_from": "the Materials Project"}], "energy_above_that_mixture_meV_per_atom": 11}, "structure": {"cell": {"a": 12.395, "b": 6.67, "c": 9.207, "beta": 129.46}, "sites": [["Tc", "4e", 0, 0.0154, 0.25], ["S", "8f", 0.0919, 0.2481, 0.5431], ["O", "8f", 0.0529, 0.2298, 0.1511], ["O", "8f", 0.0792, 0.2042, 0.6907], ["O", "8f", 0.1618, 0.0707, 0.526], ["O", "8f", 0.1573, 0.4355, 0.5754]], "relaxed_in": "r²SCAN+rVV10", "before_relaxation": {"source": "a calculated one from the Alexandria database", "space_group": "C2/c", "cell": {"a": 13.347, "b": 7.32, "c": 9.232, "beta": 125.85}, "sites": [["Tc", "4e", 0, 0.03, 0.25], ["S", "8f", 0.0889, 0.2307, 0.547], ["O", "8f", 0.0409, 0.2262, 0.1344], ["O", "8f", 0.0761, 0.175, 0.6922], ["O", "8f", 0.1482, 0.0718, 0.5105], ["O", "8f", 0.1518, 0.4005, 0.5879]]}}, "notes_on_the_results": {"notes": ["Through its 6 O, Tc shares edges with 2 S, and corners with 2 S. Through its 4 O, S shares an edge with 1 Tc, and a corner with 1 Tc.", "The strongest bonds, judged by their lengths, form chains, and the shortest contact between those is O–O at 2.88 Å.", "The band gap is indirect, from the zone-boundary point k = (1, 0, −0.5) to Γ. The least direct gap lies at a point near k = (0.15, 0.05, −0.42). Here k is in the reciprocal axes of the conventional cell."]}, "run_times": {"relaxation_and_ground_state": ["The learned potential PET-MAD, first guess at the structure, which DFT may not use (22 atoms): 13 s on 4 vCPUs (AMD EPYC).", "r²SCAN+rVV10 single point, 20 runs (spin-polarised): from 4 s (22 atoms, 30 k-points, light settings) to 26 s (44 atoms, 32 k-points, light settings) on 16 vCPUs, summing to 3.4 min.", "r²SCAN+rVV10 single point, 3 runs (22 atoms, 24 k-points, light settings): from 8 s to 19 s (spin-polarised) on 4 vCPUs (Intel Xeon), summing to 40 s.", "r²SCAN+rVV10 relaxation, 6 runs (22 atoms, spin-polarised): from 12 s (36 k-points, 2 steps) to 34 s (36 k-points, 9 steps) on 16 vCPUs, summing to 2.3 min.", "r²SCAN+rVV10 single point with band energies, 3 runs (22 atoms, 144 k-points, spin-polarised): from 15 s (bands at 11 k-points) to 25 s (bands at 76 k-points) on 16 vCPUs (AMD EPYC), summing to 59 s.", "Together these used 1.8 vCPU-hours."]}}